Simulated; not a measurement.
{"series": "Loss of StBu from MMe3(StBu) as a radical, in the gas", "what_changes": "the central atom, M", "about": "These values are gathered from the members' own records, and the series may have further members that aren't given here. A pair of members is compared in the methods that have both. The methods disagree on it if two put it in opposite orders, each by more than any stated margin, and it's otherwise too close to tell if one is within that margin. Signs are counted likewise. A percentage is null where the mean size is within the margin. Agreement between methods doesn't show that they're right.", "quantities": [{"quantity": "the reaction's enthalpy at 298 K, in kJ/mol", "methods_and_checks": ["Single points, in Gaussian bases, on PBE0-D3(BJ) structures, with shared vibrational and spin–orbit terms. CCSD(T) is in a triple-zeta basis, with MP2's correction to quadruple zeta. A member may never have been made. The check that follows covers only the members that are marked as within it. On 36 measured main-group bond enthalpies (nearly all to H, halogens or alkyls, and none of them to Ga or In), ωB97M-V is off by a mean of 10 kJ/mol (3.1%), and passes the marks that were set beforehand."], "members": [{"member": "SiMe3(StBu)", "ωB97M-V": 381.1, "PBE0-D3(BJ)": 361.7, "r²SCAN-D4": 353.6, "ωB97M(2)": 377.8, "CCSD(T)": 372.0}, {"member": "GeMe3(StBu)", "ωB97M-V": 328.0, "PBE0-D3(BJ)": 322.6, "r²SCAN-D4": 314.4, "ωB97M(2)": 334.2, "CCSD(T)": 332.1}], "agreement": {"margin": 4.0, "all methods": {"on_each_member's_sign": {"agree": 2, "disagree": 0}, "on_each_pair's_order": {"agree": 1, "disagree": 0}}, "PBE0-D3(BJ) against ωB97M-V": {"on_each_member's_sign": {"agree": 2, "disagree": 0}, "on_each_pair's_order": {"agree": 1, "disagree": 0}, "mean_difference": -12.4, "mean_absolute_difference_as_percent_of_the_mean_size": 3.5, "mean_absolute_difference_in_changes_between_members_as_percent_of_their_mean_size": 26.4}, "r²SCAN-D4 against ωB97M-V": {"on_each_member's_sign": {"agree": 2, "disagree": 0}, "on_each_pair's_order": {"agree": 1, "disagree": 0}, "mean_difference": -20.6, "mean_absolute_difference_as_percent_of_the_mean_size": 5.8, "mean_absolute_difference_in_changes_between_members_as_percent_of_their_mean_size": 26.2}, "ωB97M(2) against ωB97M-V": {"on_each_member's_sign": {"agree": 2, "disagree": 0}, "on_each_pair's_order": {"agree": 1, "disagree": 0}, "mean_difference": 1.45, "mean_absolute_difference_as_percent_of_the_mean_size": 1.3, "mean_absolute_difference_in_changes_between_members_as_percent_of_their_mean_size": 17.9}, "CCSD(T) against ωB97M-V": {"on_each_member's_sign": {"agree": 2, "disagree": 0}, "on_each_pair's_order": {"agree": 1, "disagree": 0}, "mean_difference": -2.5, "mean_absolute_difference_as_percent_of_the_mean_size": 1.9, "mean_absolute_difference_in_changes_between_members_as_percent_of_their_mean_size": 24.9}}}, {"quantity": "the length of the bond that breaks, in Å", "methods_and_checks": ["Relaxed in PBE0-D3(BJ), in the DFT code. On 33 measured gas-phase bond lengths, PBE0-D3(BJ) is off by a mean of 0.009 Å (0.5%), and passes the marks that were set beforehand."], "members": [{"member": "SiMe3(StBu)", "PBE0-D3(BJ)": 2.149}, {"member": "GeMe3(StBu)", "PBE0-D3(BJ)": 2.232}]}]}